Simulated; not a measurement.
{"formula": "Ca3In2Ga9", "space_group": "Immm", "property": "Bader charges", "method": {"name": "r²SCAN, with Bader's analysis of the density", "program": "our DFT code", "known_error": "In our tests on over 100 crystals, our DFT code's and VASP's mean charges of an element differed by 0.01 e in the median, and by about 0.3 e at most, in perchlorates, where our DFT code's match a calculation with all the electrons."}, "notes": ["Sites are numbered by element in the order of the structure's list, and are given only where an element's atoms differ by 0.05 e or more.", "A Bader charge is not an oxidation state: in a salt it's usually smaller, and in an alloy it also counts how the atoms share the space.", "Our own script averages the atoms' charges, and gives any maximum of the density on a bond between two like atoms of a non-metal or metalloid to those atoms.", "Electrons between the atoms, as in an electride, count as an atom's unless the density has a maximum there."], "values": {"mean_charges_e": {"Ca": 1.37, "In": -0.14, "Ga": -0.42}, "charges_of_unlike_sites_e": {"Ga1": -0.37, "Ga2": -0.36, "Ga3": -0.5}, "mean_basin_volumes_Å3": {"Ca": 14.7, "In": 24.9, "Ga": 22.3}}, "structure": {"cell": {"a": 4.277, "b": 10.26, "c": 13.408}, "sites": [["Ca", "2a", 0, 0, 0], ["Ca", "4i", 0, 0, 0.3158], ["In", "4h", 0, 0.2122, 0.5], ["Ga", "2d", 0.5, 0, 0.5], ["Ga", "8l", 0, 0.2683, 0.157], ["Ga", "8l", 0, 0.378, 0.3345]], "relaxed_in": "r²SCAN", "starting_structure": "a calculated one from the Alexandria database"}, "ground_state": {"method": "r²SCAN", "program": "our DFT code", "energy_above_hull_meV_per_atom": 55, "magnetic_order": "none"}, "run_times": {"this_property": ["Our DFT code, r²SCAN single point with Bader charges (14 atoms, 288 k-points): 11 s on 16 vCPUs (AMD EPYC)."]}}